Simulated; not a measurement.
{"formula": "RbLiFe2I8", "space_group": "P-3", "property": "magnetic ordering temperature, exchange couplings and magnons", "method": {"name": "r²SCAN+U+rVV10 (U = 2.5 eV on Fe) fit to collinear orders' energies, with a classical Monte Carlo", "program": "The DFT code and UppASD 6.0.2", "known_error": "On oxides and fluorides with a U it was mostly too low, and came within a quarter of the measured ordering temperature for 7 of 9 in our first test but only 1 of 11 in a second, where it gave 0.1 to 2 times the measured one, and it was far too high for a ferromagnetic iodide."}, "notes": ["These values belong to the calculated collinear order, which may well not be the real one, and another order would have others.", "The couplings are from the energies of collinear orders, with the relaxed crystal held. 10 runs were made, in cells of up to 24 atoms. The k-meshes have 12 to 24 points. The order's distortion, which is averaged out of the structure, is left out of these runs too. It lowers the calculated order, so the model can understate that order's stability and its ordering temperature.", "The Curie–Weiss temperature is much rougher than an ordering temperature, and can have the wrong sign where couplings compete.", "A coupling's neighbours are the number of such pairs that an atom of its first site has, on average.", "With the same couplings, quantum spins S would have mean-field and Curie–Weiss temperatures (S + 1)/S times as large as these classical ones.", "With a U the couplings and magnons may still be too strong. Classical spins order too low, which can hide that in the temperature.", "The values leave out spin–orbit coupling.", "The remaining notes are on the crystal's structure and ground state.", "In our tests on five chlorides and bromides, the gap in r²SCAN with a U was up to 1.5 eV too narrow.", "With spin–orbit coupling a gap in r²SCAN+U+rVV10 is usually too narrow, so it needn't be nearer the real one than the gap without.", "r²SCAN+U+rVV10 can choose the wrong magnetic order, or give one to a crystal that really has none."], "caution": "Some of these results are doubtful; see the notes after them.", "values": {"neel_temperature_K": null, "mean_field_temperature_K": 32, "curie_weiss_temperature_K": -96, "model_keeps_the_order": null, "magnon_bandwidth_meV": null, "mean_spins_with_what_they_induce_μB": {"Fe": 5.0}, "chief_couplings": [{"pair": "Fe–Fe", "distance_Å": 6.56, "neighbours": 3, "spins": "67% opposed", "J_meV": -1.46}, {"pair": "Fe–Fe", "distance_Å": 6.62, "neighbours": 3, "spins": "67% opposed", "J_meV": -2.43}, {"pair": "Fe–Fe", "distance_Å": 7.2, "neighbours": 6, "spins": "67% opposed", "J_meV": -2.2}]}, "structure": {"cell": {"a": 7.204, "c": 10.218}, "sites": [["Rb", "1a", 0, 0, 0], ["Li", "1b", 0, 0, 0.5], ["Fe", "2d", "1/3", "2/3", 0.252], ["I", "2d", "1/3", "2/3", 0.0024], ["I", "6g", -0.0057, 0.3267, 0.3269]], "relaxed_in": "r²SCAN+U+rVV10 (U = 2.5 eV on Fe)", "starting_structure": "a calculated one from the Alexandria database"}, "ground_state": {"method": "r²SCAN+U+rVV10", "program": "dft", "energy_above_hull_meV_per_atom": 55, "magnetic_order": "antiferromagnetic"}, "notes_on_the_results": {"notes": ["They are fitted to E = −Σ J e·e over pairs of unit vectors, so a positive J favours parallel spins. There are 3 couplings, out to 7.2 Å, which take in those of longer bonds. The fit misses the energies by 0.82 meV per spin, where those energies span 17 meV per spin. So large a misfit could hide weak couplings that matter, so the results are rough.", "All of one atom's couplings add up to: Fe +8.28 meV. In such a sum each counts as positive where it favours this order. In the model, parallel spins lie 17 meV per spin above this order, with the structure held.", "Cooled in UppASD, the model ends in a spiral or canted state, 0.01 meV per spin below this order. That gain is 0.3% of the cooled state's energy. In that state the Fe–Fe pairs at 7.20 Å that are parallel in this order have a mean cosine of −0.77, and the Fe–Fe pairs at 7.20 Å that are opposed in this order have a mean cosine of −0.17. The gain is under twice what the fit misses its own energies by, so it doesn't show which state is really lower.", "In a classical Monte Carlo (UppASD) the cooled state orders at 10 K, against 32 K in mean field. Since that state isn't the collinear order that was calculated, only the mean-field figure, which is nearly the same for both, is given as a value. Many other orders have almost the same energy, and the order in which the simulated sample began may only be frozen in, so the Monte Carlo's figure is an upper bound.", "The remaining notes are on the crystal's structure and ground state.", "In its magnetic order, a distortion shifts atoms by up to 0.01 Å, which is averaged out in the structure that is given.", "The ground state's band edges weren't searched for again with spin–orbit coupling, so its gap with that may be too wide."]}, "run_times": {"this_property": ["r²SCAN+U+rVV10 single point, 8 runs (24 atoms, 12 k-points, spin-polarised): 10 to 40 s each on 16 vCPUs, summing to 3.0 min.", "r²SCAN+U+rVV10 single point, 2 runs (12 atoms, 24 k-points, spin-polarised): 17 to 20 s each on 4 vCPUs (AMD EPYC).", "UppASD, classical Heisenberg Monte Carlo temperature scan with the model's ground state and spin waves (4 spins and 24 couplings per cell, supercells of some thousands of spins): 66 s on 16 vCPUs (AMD EPYC).", "Together these used 69 vCPU-minutes."]}}